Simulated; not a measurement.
{"film": "amorphous In–Ga–Zn oxide (In:Ga:Zn = 4:1:1)", "defect": "an oxygen vacancy", "method": "Plane-wave PAW DFT in VASP 6.6.1, with the potentials In_d, Ga_d_GW, Zn, O and H, at 450 eV, in a periodic amorphous cell of about 72 metal atoms, made self-consistent at the one k-point (¼, ¼, ¼). Each run begins with a rough one in PBEsol, which in a charged cell gives a BRMIX warning, as it starts from neutral atoms. Every run is a single point at a structure that r²SCAN relaxed in our DFT code, in a cell that a learned potential had quenched. A defect's structure is a minimum from a search about one site. It needn't be the lowest there, nor its charge the stable one. The cell has one defect for about 100 O, and a uniform background cancels any charge. Its O are matched to the perfect film's by the least movement, which also names any vacant site, and a distance from the defect is from the nearest of that site and its H. r²SCAN and LAK are meta-GGAs, and HSE06 is a screened hybrid. A quadrupole coupling, as NMR sees it, is C_Q = eQV_zz/h, where V_zz is the largest principal value in size of the electric field gradient at the nucleus, with the atoms at rest and no spin. η is that tensor's asymmetry, from 0 to 1, and near 1 the sign of C_Q means little. Q is 2.85783 for ²H, −25.58 for ¹⁷O, 772 for ¹¹⁵In, 107 for ⁷¹Ga and 122 for ⁶⁷Zn, in mb (Pyykkö, Mol. Phys. 116, 1328, 2018), the last good to 8%. The cores are frozen, so their polarisation is left out. The atoms described are any H, any hydroxyl's O, the nearest metal to any H on metal and, where electrons are trapped, the nearby metal or pair of metals whose spheres gain most s electrons in r²SCAN. Beside an H, those must also match the metals that hold the electrons in our DFT code. If that leaves no O or no metal, the most changed one is added, which is that within 4 Å whose 1s level the defect moves most, up or down. In, Ga and Zn count as bonded to O within 2.65, 2.35 and 2.5 Å, and to H within 2.45, 2.2 and 2.25, and H to O within 1.3.", "film's_making": "The film is modelled by 7 cubic, periodic and stoichiometric cells of 174 atoms, with no surface and no hydrogen of their own. A learned potential cooled each from a melt, at 10 K/ps from 1,900 to 700 K, at no pressure. 1 more of this film's cells was dropped for beginning to crystallise. r²SCAN relaxed the cells to zero pressure, though a cube keeps a shear stress of about 1 GPa, and aged them: it put a vacancy (neutral, and +2) or a proton at each O, or a hydride beside each metal atom, relaxed, undid that and relaxed again, and kept any form that was over 0.04 eV lower with no O–O or metal–metal bond. A wider search can still find lower ones. A sputtered or ALD film isn't made so, and its structure may differ.", "known_errors": "Against PySCF's r²SCAN with all electrons in 11 small molecules, the gradients at In, Ga and Zn were on average 10 to 12% too small with the usual potentials, and 2 to 4% with semicore ones, which free the next s and p shells. With either they were about 4% too small at O, and 3% too large at H. In four cells of amorphous InGaZnO₄, semicore potentials raised In's by 10%, Ga's by 9% and Zn's by 4%. No value here is corrected for that. In five defects' cells with the usual potentials, a cutoff of 600 eV or four k-points moved an element's in r²SCAN by under 1% on average. No larger cell was tried, and no second code has repeated a film.", "lab_check": "Against seven measured couplings of Zn, Ga and O in crystalline oxides and hydroxides, r²SCAN's median miss was 20%, which misses our bar of 15%, LAK's 20% and HSE06's 18%. r²SCAN's were 20 to 26% too small at three Ga, 43% at the one Zn, and up to 17% too large at three O. With semicore potentials, which we tried afterwards, its median miss was 18%. We found none at In or H, or in a film.", "series": "Quadrupole couplings: oxygen vacancies in amorphous In–Ga–Zn oxide (In:Ga:Zn = 4:1:1)", "cell": {"name": "cell 4, site 133", "atoms_with_no_defect": "In48 Ga12 Zn12 O102", "side_Å": 13.05, "film's_density_g/cm³": 6.37}, "charge": "0", "metals_about_the_vacant_site_in_the_perfect_film": "In3Zn", "atoms_within_4_Å_of_the_defect_or_described_below,_by_their_numbers_in_this_cell,_xyz_in_Å": "the vacant site: 0.00 0.00 0.00; Zn 65: -0.32 0.79 -1.70; In 9: 1.26 1.25 0.84; In 33: -1.51 0.16 1.52; In 16: 0.55 -1.83 -1.31; O 79: -1.32 -0.85 -1.95; O 91: 1.58 -0.15 -2.08; O 100: 0.60 2.51 -0.81; O 170: 1.78 -2.25 0.44; O 155: 0.05 1.38 2.63; O 147: -0.43 -1.39 2.60; O 74: -2.01 2.08 1.01; O 93: -2.96 -0.86 0.39; O 154: -0.88 -3.09 -0.18; O 112: 2.50 0.06 2.27; In 43: 0.37 -3.21 1.77; In 45: -2.68 -2.33 -0.97; O 162: -0.48 1.95 -3.27; In 44: 3.58 -1.17 1.00; In 2: 1.73 2.42 -2.58", "about_this_form": ["In r²SCAN this form's highest filled level lies over the conduction edge or within 0.3 eV of it, so in a larger cell the band may take its electrons."], "nuclei": [{"nucleus": "¹⁷O of atom 100", "is": "the most changed O within 4 Å", "neighbours_(and_how_many_O_each_metal_has)": "In at 2.10 Å (6 O), In at 2.11 Å (5 O), Zn at 2.14 Å (4 O), In at 2.18 Å (4 O)", "from_the_defect_Å": 2.7, "in_the_perfect_film": "In at 2.06 Å (5 O), In at 2.07 Å (6 O), In at 2.12 Å (5 O), Zn at 2.48 Å (5 O)", "moved_from_there_Å": 0.15, "in_the_perfect_film_in_r²SCAN": {"C_Q_MHz": 4.12, "η": 0.38}, "C_Q_MHz": {"r²SCAN": 4.11, "LAK": 3.84, "HSE06": 4.26}, "η": {"r²SCAN": 0.83, "LAK": 0.81, "HSE06": 0.79}}, {"nucleus": "¹¹⁵In of atom 9", "is": "a metal with a share of the trapped electrons", "neighbours": "O at 2.13, 2.16, 2.18 and 2.23 Å; nearest metal Zn at 3.03 Å", "from_the_defect_Å": 1.96, "in_the_perfect_film": "O at 2.09, 2.10, 2.12, 2.13 and 2.20 Å; nearest metal In at 3.16 Å", "moved_from_there_Å": 0.17, "s_electrons_gained_in_r²SCAN": 0.11, "in_the_perfect_film_in_r²SCAN": {"C_Q_MHz": 310, "η": 0.4}, "C_Q_MHz": {"r²SCAN": 211, "LAK": 215, "HSE06": 226}, "η": {"r²SCAN": 0.63, "LAK": 0.67, "HSE06": 0.69}}], "other_atoms_within_4_Å": {"columns": "the atom (and its neighbours), its distance from the defect in Å, C_Q in MHz in the perfect film in r²SCAN, the same here in r²SCAN, LAK and HSE06, and η here in r²SCAN", "rows": ["Zn 65 (4 O, was 5 O) 1.90 39.4 23.9 24.7 24.8 0.92", "In 33 (5 O, was 6 O) 2.15 108 164 156 169 0.89", "In 16 (5 O, was 6 O) 2.31 -143 -188 -185 -200 0.85", "O 79 (In3Zn) 2.50 4.50 4.60 4.33 4.78 0.50", "O 91 (In3Zn) 2.62 4.49 4.90 4.52 5.22 0.34", "O 170 (In4) 2.90 1.34 1.09 1.05 1.12 0.67", "O 155 (In4) 2.97 2.11 1.98 1.81 1.98 0.54", "O 147 (In4) 2.99 2.16 1.46 1.45 1.56 0.78", "O 74 (In3) 3.07 2.15 2.35 2.06 2.48 0.92", "O 93 (In3) 3.11 4.23 4.84 4.40 5.13 0.52", "O 154 (In4) 3.22 -1.43 -1.15 -1.10 -1.22 0.74", "O 112 (In4) 3.37 -2.91 -3.00 -2.80 -3.25 0.39", "In 43 (6 O) 3.68 -100 106 105 111 0.86", "In 45 (5 O) 3.68 182 -208 -206 -218 0.74", "O 162 (In3Zn) 3.83 -2.91 -2.83 -2.70 -3.04 0.49", "In 44 (5 O) 3.90 -202 -212 -210 -225 0.46", "In 2 (6 O) 3.94 -329 -293 -292 -310 0.83"]}, "run_times": ["r²SCAN ground state, with core levels and field gradients, in VASP, 2 runs (173 to 174 atoms): 749 to 810 s each on 16 vCPUs (AMD EPYC, Intel Xeon).", "LAK ground state, with core levels and field gradients, in VASP (173 atoms): 555 s on 16 vCPUs (Intel Xeon).", "HSE06 ground state, with core levels and field gradients, in VASP (173 atoms): 3,308 s on 16 vCPUs (AMD EPYC)."]}